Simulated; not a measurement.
{"formula": "Cu3(PO4)F3", "space_group": "R3", "property": "orbital make-up of the electronic states", "method": {"name": "r²SCAN+U (U = 3 eV on Cu), with Löwdin's projections of the states", "program": "our DFT code", "known_error": "In our tests on eleven compounds of Cr to Ni, VASP's U, which acts on other orbitals than our DFT code's, gave the d states 1 to 9 points more of the valence edge, in one made the lowest empty state another band's, and moved the d states' centre up by up to 0.4 eV and the anion's p down by up to 0.6 in the five where those were compared, while another choice of orbitals often changes a share by 10 to 60% of itself."}, "notes": ["Our DFT code projects the states on free atoms' orbitals, made orthogonal by Löwdin's method, and our own script averages over energy, so counts and shares are approximate.", "A shell's centre is the mean energy of the middle 80% of its filled states, over all its element's atoms, and its marks are the means around their 10% and 90% points. Its count includes its share of the bonds, so a formally empty shell has one too.", "What a shell has below the lowest energy that is counted, as in the 2s bands of N, O and F, is left out, so its count can be short.", "Energies are from the valence-band top, and states are counted down to −12 eV. A shell may have gaps between its marks, so its centre is a mean and needn't be a level. Weight in a distant band can pull a mark far out, and the centre too.", "The U lowers the filled states of the shell that it acts on and raises the empty ones, so these figures depend on its size.", "The shares of the highest filled and the lowest empty state are means over any states that are degenerate with them. Those within 0.3 eV can differ, since a flatter band nearby can outweigh that state.", "The rest of the states lies in shells that aren't named, such as most elements' outer s, or in no orbital, as between the atoms. Most metals' empty p shells aren't projected on, so their neighbours' counts and shares take in part of that weight.", "The remaining notes are on the crystal's structure and ground state.", "In our tests on ten oxides and oxychlorides of divalent Cu, the gap in r²SCAN with a U missed measured ones by 0.4 eV on average, and was from 1.0 too narrow to 0.4 too wide.", "r²SCAN+U can choose the wrong magnetic order, or give one to a crystal that really has none."], "caution": "The crystal's structure or ground state is in some doubt; see the notes after the results.", "values": {"filled_shells": {"Cu 3d": {"electrons_per_atom": 9.1, "centre_eV": -3.15, "lower_mark_eV": -5.5, "upper_mark_eV": -1.4}, "P 3p": {"electrons_per_atom": 1.1, "centre_eV": -5.01, "lower_mark_eV": -6.9, "upper_mark_eV": -2.1}, "O 2p": {"electrons_per_atom": 5.0, "centre_eV": -2.88, "lower_mark_eV": -6.4, "upper_mark_eV": -0.3}, "F 2p": {"electrons_per_atom": 5.7, "centre_eV": -3.15, "lower_mark_eV": -5.6, "upper_mark_eV": -1.4}}, "shares_within_0.3_eV_of_the_valence_band_top_percent": {"O 2p": 78, "Cu 3d": 13, "F 2p": 6, "the rest": 2}, "shares_within_0.3_eV_of_the_conduction_band_bottom_percent": {"Cu 3d": 71, "O 2p": 13, "F 2p": 10, "P 3p": 1, "the rest": 5}, "shares_of_the_highest_filled_state_percent": {"O 2p": 84, "Cu 3d": 9, "F 2p": 5, "the rest": 1}, "shares_of_the_lowest_empty_state_percent": {"Cu 3d": 72, "O 2p": 11, "F 2p": 8, "P 3p": 1, "the rest": 8}}, "structure": {"cell": {"a": 11.062, "c": 4.487}, "sites": [["Cu", "9b", 0.0319, 0.1866, 0], ["P", "3a", 0, 0, 0.5499], ["O", "3a", 0, 0, 0.1951], ["O", "9b", 0.0409, 0.8936, 0.6592], ["F", "9b", 0.1319, 0.3834, 0.9506]], "relaxed_in": "r²SCAN+U (U = 3 eV on Cu)", "starting_structure": "a calculated one from the Open Quantum Materials Database"}, "ground_state": {"method": "r²SCAN+U", "program": "our DFT code", "energy_above_hull_meV_per_atom": 140, "magnetic_order": "antiferromagnetic"}, "notes_on_the_results": {"notes": ["The remaining notes are on the crystal's structure and ground state.", "The electrons with a U may settle in several states, and this is the lowest that a search found in this cell."]}, "run_times": {"this_property": ["Our DFT code, r²SCAN+U single point with density of states (22 atoms, 4×4×4 k-mesh, 9×9×9 k-mesh for the density of states, spin-polarised): 73 s on 16 vCPUs (AMD EPYC)."]}}